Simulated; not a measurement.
{"formula": "Ca3ZnON2", "space_group": "P4/mmm", "property": "Seebeck coefficient against doping and temperature", "of": {"carriers": "holes"}, "method": {"name": "Boltzmann equation at a constant relaxation time, on HSE06's bands with spin–orbit coupling, as our own script fitted them to its levels and r²SCAN's", "program": "The DFT code and BoltzTraP2 26.3.1", "known_error": "In our tests on 16 doped crystals with gaps under 1 eV in r²SCAN, it missed 66 measured coefficients by 20 μV/K in the median, and nine in ten by under 70. Our checks add no k-points between the lines that a note describes, so a value can occasionally be off by several times what they show, above all where many bands cross near an edge, as in a supercell."}, "notes": ["Each mass is that of one parabolic band with as many holes and the same conductivity or Seebeck coefficient.", "The values without an axis are for grains of all orientations side by side.", "While one sign of carrier conducts, the coefficient depends on how the relaxation time changes with energy, and not on its length. The second set of values has scattering in proportion to the density of states, which in doped crystals missed measurements by more, nearly always falling short, and sometimes had the wrong sign.", "The highest power factor is sought among the dopings of 10¹⁷ to 10²¹ per cm³ that give the coefficient the carriers' own sign, and leave the Fermi level within 0.5 eV of the gap.", "Doping only moves the Fermi level in the static crystal's bands, which is crude at 10²¹ per cm³. Phonon drag and polarons are left out, and whether the crystal can be so doped or so heated isn't calculated."], "values": {"net_doping_per_cm3": [1e+18, 1e+19, 1e+20, 1e+21], "seebeck_coefficient_microvolt_per_K": {"300 K": [555, 360, 181, 46], "600 K": [651, 453, 259, 85], "900 K": [695, 498, 301, 116]}, "seebeck_coefficient_with_scattering_by_density_of_states_microvolt_per_K": {"300 K": [469, 277, 122, 37], "600 K": [592, 395, 211, 68], "900 K": [652, 455, 262, 93]}, "seebeck_coefficient_by_axis_microvolt_per_K": {"a": {"300 K": [559, 364, 185, 47], "600 K": [655, 457, 263, 87], "900 K": [698, 501, 304, 117]}, "c": {"300 K": [519, 322, 137, 9], "600 K": [592, 394, 198, 35], "900 K": [632, 436, 239, 66]}}, "conductivity_over_relaxation_time_1e18_per_ohm_m_s": {"300 K": [0.029, 0.29, 2.9, 25], "600 K": [0.027, 0.27, 2.7, 24], "900 K": [0.026, 0.26, 2.6, 23]}, "conductivity_over_relaxation_time_by_axis_1e18_per_ohm_m_s": {"a": {"300 K": [0.039, 0.39, 3.9, 37], "600 K": [0.038, 0.38, 3.8, 36], "900 K": [0.037, 0.37, 3.7, 34]}, "c": {"300 K": [0.0085, 0.084, 0.72, 2.2], "600 K": [0.0054, 0.053, 0.48, 2.1], "900 K": [0.0038, 0.038, 0.35, 1.9]}}, "undoped_seebeck_coefficient_microvolt_per_K": {"900 K": 26}, "undoped_seebeck_coefficient_with_scattering_by_density_of_states_microvolt_per_K": {"900 K": 155}, "undoped_seebeck_coefficient_by_axis_microvolt_per_K": {"a": {"900 K": 32}, "c": {"900 K": -70}}, "undoped_conductivity_over_relaxation_time_1e18_per_ohm_m_s": {"900 K": 0.0012}, "undoped_conductivity_over_relaxation_time_by_axis_1e18_per_ohm_m_s": {"a": {"900 K": 0.0018}, "c": {"900 K": 0.0002}}, "undoped_carriers_of_each_sign_per_cm3": {"900 K": 2.5e+16}, "fermi_level_below_the_valence_band_top_eV": {"300 K": [-0.09, -0.03, 0.04, 0.21], "600 K": [-0.25, -0.13, 0.0, 0.2], "900 K": [-0.43, -0.25, -0.07, 0.19]}, "conductivity_mass_in_electron_masses": {"300 K": [0.97, 0.97, 0.99, 1.1], "600 K": [1.0, 1.0, 1.0, 1.2], "900 K": [1.1, 1.1, 1.1, 1.2]}, "seebeck_mass_in_electron_masses": {"300 K": [1.6, 1.6, 1.8, 1.5], "600 K": [1.7, 1.7, 1.7, 1.5], "900 K": [1.6, 1.6, 1.6, 1.4]}, "highest_power_factor_over_relaxation_time_1e10_W_per_m_K2_s": {"300 K": 10, "600 K": 24, "900 K": 35}, "doping_at_that_power_factor_per_cm3": {"300 K": 2e+20, "600 K": 4e+20, "900 K": 5e+20}, "seebeck_coefficient_at_that_power_factor_microvolt_per_K": {"300 K": 130, "600 K": 159, "900 K": 165}, "gap_of_these_bands_eV": 1.47}, "structure": {"cell": {"a": 3.526, "c": 8.598}, "sites": [["Ca", "1a", 0, 0, 0], ["Ca", "2h", 0.5, 0.5, 0.266], ["Zn", "1b", 0, 0, 0.5], ["O", "1c", 0.5, 0.5, 0], ["N", "2g", 0, 0, 0.2879]], "relaxed_in": "r²SCAN", "starting_structure": "a calculated one from the Alexandria database"}, "ground_state": {"method": "r²SCAN", "program": "dft", "energy_above_hull_meV_per_atom": 11, "magnetic_order": "none"}, "notes_on_the_results": {"notes": ["The bands are r²SCAN's, corrected by a fit to HSE06's own levels at 61 k-points. Near the edges the fit misses a point that is left out of it by about 1 meV, on average.", "The bands have a gap of 1.47 eV, against a gap of 0.82 eV in r²SCAN with spin–orbit coupling.", "Within 0.3 eV of their top, the valence bands have maxima at Z (one valley) and at Z (one valley, 0.03 eV lower). Valleys with a barrier of under 15 meV between them count as one. Where two bands cross, the interpolation can make the crossing look like a valley.", "The sums count the calculated bands' states within 1.2 eV of the band edges, with BoltzTraP2's limit on the Fermi function's argument (fd._FD_XMAX) set to 60. For the second set, our script finds the mean squared velocity at each energy in bins of 0.005 meV, on up to eight randomly shifted k-meshes.", "BoltzTraP2 interpolated the bands from 404 k-points that symmetry leaves distinct, and misses further points near the edges by about 1 meV. The crystal's lattice planes lie up to 8.6 Å apart, so each k-point near a band edge was put on a line of 12 across the zone, at right angles to those planes. As a check, the sums were repeated with lines of half as many, and with a Fourier series that is smoother from one line to the next, each time with other random shifts. That changes the given tables of Seebeck coefficients and conductivities by 1% or less, with a coefficient's size taken as at least 86 μV/K and at most 500.", "The undoped values hang on the gap, and the coefficient above all on the assumption that electrons and holes have the same relaxation time. At 900 K they hold only for a perfect crystal, since a real one's defects can outnumber so few carriers. At 300 and 600 K so few carriers cross the gap that they aren't given.", "The remaining notes are on the crystal's structure and ground state.", "At its size, the gap in r²SCAN is typically 20 to 40% too narrow, by our tests, and can be under half the real one."]}, "run_times": {"this_property": ["r²SCAN+SOC single point with band energies, 3 runs (7 atoms, 192 k-points): from 10 s (bands at 50 k-points) to 15 s (bands at 109 k-points) on 16 vCPUs (Intel Xeon), summing to 37 s.", "r²SCAN+SOC single point with band energies, 2 runs (7 atoms, 192 k-points): 23 s (bands at 14 k-points) and 24 s (bands at 15 k-points) on 4 vCPUs (Intel Xeon).", "Gaussian-process model of a hybrid's correction to the bands, 3 runs: 1 to 2 s each on 4 vCPUs (AMD EPYC), summing to 5 s.", "HSE06+SOC single point with band energies, 2 runs (7 atoms, 64 k-points, light settings): 66 s (bands at 20 k-points) and 77 s (bands at 26 k-points) on 16 vCPUs (Intel Xeon).", "r²SCAN+SOC single point with band energies (7 atoms, 192 k-points, bands at 213 k-points): 40 s on 16 vCPUs (Intel Xeon).", "BoltzTraP2, band interpolation and Boltzmann transport, 3 runs (7 atoms, 6 bands): from 11 s (404 irreducible k-points) to 14 s (282 irreducible k-points) on 4 vCPUs (AMD EPYC), summing to 38 s.", "BoltzTraP2, band interpolation and search for valleys (7 atoms, 6 bands, 197 irreducible k-points): 4 s on 4 vCPUs (AMD EPYC).", "Together these used 65 vCPU-minutes."]}}